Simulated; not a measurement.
{"formula": "CaTi(SO4)3", "space_group": "R3c", "property": "band gap", "method": {"name": "HSE06, without phonons or spin–orbit coupling, but for the values that name the coupling", "program": "dft"}, "structure": {"cell": {"a": 8.645, "c": 23.01}, "sites": [["Ca", "6a", 0, 0, -0.0001], ["Ti", "6a", 0, 0, 0.2135], ["S", "18b", 0.0842, 0.3671, 0.282], ["O", "18b", 0.0292, 0.207, 0.5674], ["O", "18b", 0.0299, 0.2696, 0.9712], ["O", "18b", 0.1026, 0.21, 0.2629], ["O", "18b", 0.2201, 0.4518, 0.3302]], "relaxed_in": "r²SCAN", "starting_structure": "a calculated one from the Materials Project"}, "values": {"band_gap_eV": 4.04, "gap_type": "direct", "valence_top_at": "Γ", "conduction_bottom_at": "Γ", "least_direct_gap_eV": 4.04, "band_gap_with_spin_orbit_eV": 4.03}, "ground_state": {"method": "r²SCAN", "program": "dft", "energy_above_hull_meV_per_atom": 0, "band_gap_eV": 2.82, "magnetic_order": "none"}, "notes_on_the_results": {"notes": ["The gap with spin–orbit coupling is HSE06's, less the 0.01 eV that the coupling takes from the gap in r²SCAN on this structure."], "on_the_method": {"known_error": "In our tests on 35 oxides of early transition metals to which it gave over 4 eV, HSE06's gap was always wider than the measured one, mostly an edge of absorption, by 1.0 eV on average."}}, "run_times": {"this_property": ["HSE06 single point with band energies (34 atoms, 25 k-points, bands at 3 k-points): 64 s on 16 vCPUs (AMD EPYC).", "r²SCAN+SOC single point with band energies (34 atoms, 25 k-points, with a search for the band edges over many further k-points): 82 s on 16 vCPUs (AMD EPYC).", "Together these used 39 vCPU-minutes.", "Of these, the runs added for a study of the band edges with spin–orbit coupling (methods run: r²SCAN+SOC) used 22 vCPU-minutes.", "A calculation may also rest on runs that weren't added for it."]}}